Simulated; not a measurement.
{"formula": "CuGaO2", "space_group": "R-3m", "property": "point defect", "of": {"defect": "interstitial H"}, "method": {"name": "r²SCAN supercell at one k-point, searched from several starting structures in PBEsol, corrected for its size, and set against HSE06's band edges", "program": "VASP 6.6.1, with our DFT code for the band edges and the permittivity, and pydefect 0.10.1 for the correction", "known_error": "Hydrogen's levels were 0.07 eV from measured ones on average in eight semiconductors; formation energies were 0.5 eV off for Schottky and Frenkel pairs, nearly all in halides, and a like calculation of neutral oxygen vacancies was 0.8 eV off."}, "notes": ["Charges from +1 to −1 were calculated, in a supercell of 80 atoms whose images lie 10.3 Å apart. There, at one mean-value k-point, away from Γ, VASP relaxed eleven defect structures with PBEsol, and then, with r²SCAN, the best at each charge that the defect held. A relaxation stops, often at its first step in the second functional, once it is predicted to gain under 4 meV more in the first or 8 meV in the second, and that gain is counted. One that runs out of steps may have up to 50 meV left. The size correction (after Kumagai and Oba) uses a static permittivity of 6.9 to 11.3 by axis.", "H₂ and O₂ are taken as no richer than at 1000 K and 1 bar, and all else is at 0 K. Steam and hydrogen's other gaseous compounds are counted only as solids at 0 K, so in a crystal that hydrogen reduces easily the true formation energy is higher.", "The remaining notes are on the crystal's structure and ground state.", "r²SCAN puts Cu's and Ag's filled d levels too high, so such a compound's gap is typically 0.8 to 1.5 eV too narrow, and can close."], "caution": "Some of these results are doubtful; see the notes after them.", "structure": {"cell": {"a": 2.966, "c": 17.149}, "sites": [["Cu", "3a", 0, 0, 0], ["Ga", "3b", 0, 0, 0.5], ["O", "6c", 0, 0, 0.1079]], "relaxed_in": "r²SCAN", "starting_structure": "a calculated one from the Materials Project"}, "values": {"host_band_gap_eV": 2.45, "stable_charges": null, "transition_levels": [{"charges": "+1/0", "above_valence_band_eV": null, "below_conduction_band_eV": null}, {"charges": "0/-1", "above_valence_band_eV": 2.33, "below_conduction_band_eV": 0.12}], "formation_energy_with_fermi_level_at_valence_band_top_eV": {"+1": null, "0": 1.72, "-1": 4.05}, "formation_energy_with_fermi_level_in_mid_gap_eV": 1.72, "growth_for_these_energies": {"favours_the_defect": "most", "chemical_potentials_from_elements_at_0_K_eV": {"H": -0.85}, "in_equilibrium_with": ["elemental Cu", "solid GaO(OH) from the Materials Project"]}, "unpaired_electrons": {"+1": 0, "0": 1, "-1": 0}}, "ground_state": {"method": "r²SCAN", "program": "our DFT code", "energy_above_hull_meV_per_atom": 0, "magnetic_order": "none"}, "notes_on_the_results": {"notes": ["Aligned by the mean electrostatic potential, HSE06's valence-band top lies 0.83 eV below r²SCAN's, and its conduction-band bottom 0.31 eV above r²SCAN's, whose gap is 1.31 eV with the supercell's settings. Unless it is said below, a deep level stays put while those edges move, so its depth changes by that edge's shift.", "At a charge of +1, it has 3 Cu at 1.70 Å. At a charge of 0, with one unpaired electron and 74% of the atoms' spin on three Cu and one H, it has 3 Cu at 1.70 Å. At a charge of −1, it has 3 Cu at 1.70 Å.", "The following capture's numbers are only for information, and aren't settled, since the energy of one of its two charges isn't. At a charge of +1 the defect can capture an electron from the conduction-band bottom, which frees 1.28 eV. The atoms then move, and give 0.25 eV to phonons, so the emission peaks at 1.03 eV. Of that relaxation, 0.15 eV is the correction for the cell's size, mostly for the ions' polarisation beyond it. The motion and its forces are only those within the cell. By the forces that set off that motion, the phonons' mean energy is 68 meV, and so the Huang–Rhys factor is 3.6. That makes the band 0.31 eV wide at half its height in the cold, and 0.33 eV at 300 K. The two states' parabolas cross 1.1 eV up, which is the classical barrier to capture without light. Any error in HSE06's gap passes into these energies. The atoms' path between the two charges isn't known, so the phonons' energy, the Huang–Rhys factor and the barrier can't be trusted. In our tests in GaN, this method's emission peaks were 0.15 to 0.9 eV too low.", "This method gives each carrier all of its band edge's move from r²SCAN to HSE06, or none of it, though a carrier may really take a part. Carriers that several atoms near the defect share are given none, which may leave the calculated state too low at a charge of +1. So the energy at a charge of +1 turns on that, and isn't settled. That leaves the list of stable charges and the level (+1/0) unsettled.", "These numbers aren't settled, and are only for information. The charges that came out stable are +1, 0 and −1. With the Fermi level at the valence-band top, the formation energy came out at 0.55 eV at a charge of +1. Counted from the valence-band top, the runs put the level (+1/0) at 1.17 eV.", "The level (0/−1) lies inside r²SCAN's own conduction band, and would leave the gap if it moved with that edge to HSE06's. Only its likeliest places were calculated, so a lower one may have been missed. Only the nearest neighbours are listed, so longer bonds may be left out. HSE06 often makes so wide a gap too narrow, by a few tenths of an eV or, in the widest, by over 2 eV, so levels may lie further from one edge or both than is given, and one just inside the true gap may be missed. The edges' error also passes into the formation energies of charged states, and of those with a shallow or localised carrier."]}, "run_times": {"this_property": ["Our DFT code, r²SCAN single point (4 atoms, 256 k-points): 2 s on 4 vCPUs (AMD EPYC).", "Our DFT code, HSE06 single point with band energies (4 atoms, 432 k-points, bands at 2 k-points): 19 s on 16 vCPUs (AMD EPYC).", "Our DFT code, r²SCAN single point with band energies (4 atoms, 400 k-points, bands at 4 k-points): 3 s on 4 vCPUs (AMD EPYC).", "Our DFT code, r²SCAN DFPT Γ-point phonons, permittivity and Born charges with their ground state (4 atoms, 432 k-points, further k-points of its own for the field's response): 21 s on 4 vCPUs (AMD EPYC).", "pydefect, finite-size charge corrections, 12 runs: 2 to 3 s each on 4 vCPUs (AMD EPYC), summing to 32 s.", "Its runs, timed or not, include those on the perfect crystal, and any on an element, but not those behind its hull of competing phases."]}}